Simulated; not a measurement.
{"formula": "Ca2Sb2S5", "space_group": "P2_1/c", "property": "point defect", "of": {"defect": "Te on Sb's site", "site": ["Sb", "4e", 0.3846, 0.6596, 0.9467]}, "method": {"name": "HSE06 supercell at one k-point, with the atoms held where r²SCAN+rVV10 left them after a search in PBEsol, and corrected for its size", "program": "VASP 6.6.1, with our DFT code for the band gap and the permittivities, and pydefect 0.10.1 for the correction"}, "notes": ["Charges from +1 to −3 were calculated, in a supercell of 72 atoms whose images lie 11.4 Å apart. There, at one mean-value k-point, away from Γ, VASP relaxed 21 defect structures with PBEsol, and then, with r²SCAN+rVV10, the best at each charge that the defect held. A relaxation stops, often at its first step in the second functional, once it is predicted to gain under 4 meV more in the first or 8 meV in the second, and that gain is counted. One that runs out of steps may have up to 50 meV left. The size correction (after Kumagai and Oba) uses a static permittivity of 12.1 to 19.0 by axis. Of two sites it is on the one that is lowest at a charge of +1, by 0.05 eV in PBEsol. Its other charges were started only there, and on another site its levels may differ.", "Only the nearest neighbours are listed, so longer bonds may be left out.", "The remaining notes are on the crystal's structure and ground state.", "The gap in r²SCAN+rVV10 is typically 20 to 30% too narrow, by our tests."], "values": {"host_band_gap_eV": 2.14, "stable_charges": [1, -1, -3], "transition_levels": [{"charges": "+1/-1", "above_valence_band_eV": 1.36, "below_conduction_band_eV": 0.78}, {"charges": "-1/-3", "above_valence_band_eV": 1.69, "below_conduction_band_eV": 0.46}]}, "structure": {"cell": {"a": 15.04, "b": 5.689, "c": 11.33, "beta": 111.17}, "sites": [["Ca", "4e", 0.1059, 0.2211, 0.3068], ["Ca", "4e", 0.3342, 0.231, 0.1672], ["Sb", "4e", 0.124, 0.7421, 0.5721], ["Sb", "4e", 0.3846, 0.6596, 0.9467], ["S", "4e", 0.0976, 0.7225, 0.2754], ["S", "4e", 0.1209, 0.191, 0.0633], ["S", "4e", 0.2983, 0.7309, 0.1581], ["S", "4e", 0.3044, 0.2206, 0.4033], ["S", "4e", 0.4998, 0.0111, 0.6534]], "relaxed_in": "r²SCAN+rVV10", "starting_structure": "a measured one from the Crystallography Open Database"}, "ground_state": {"method": "r²SCAN+rVV10", "program": "our DFT code", "energy_above_hull_meV_per_atom": 1, "magnetic_order": "none"}, "notes_on_the_results": {"notes": ["VASP then ran HSE06 on five of the defect's structures and on the perfect cell, with the atoms held. Those are the states that were stable in r²SCAN or might become so, and the hybrid hasn't tested any other charge. The valence-band top is the perfect cell's highest level, moved by r²SCAN's step from its k-point to the true top, and the gap of 2.1 eV is HSE06's by our DFT code. These values leave out spin–orbit coupling, which narrows the ground state's gap by 0.05 eV.", "As the Fermi level rises through the gap, the defect's charge goes from +1 to −1, then −3. (+1/−1) lies 1.36 eV above the valence-band top and 0.78 eV below the conduction-band bottom. It takes more than one electron at once (negative U), and there the charge 0 lies 0.11 eV higher. (−1/−3) lies 1.69 eV above the valence-band top and 0.46 eV below the conduction-band bottom. It takes more than one electron at once (negative U), and there the charge −2 lies 0.24 eV higher.", "Counting from the valence-band top, the study from r²SCAN+rVV10's energies, in the same gap, has (+1/−1) at 1.19 eV; (−1/−3) at 1.54 eV.", "At a charge of +1, it has 3 S at 2.37 to 2.47 Å, where Sb had 3 S at 2.44 to 2.55 Å. At a charge of −1, it has 2 S at 2.46 Å, where Sb had 3 S at 2.44 to 2.55 Å (of which 1 S is now 3.61 Å away), and lies 0.8 Å off the site. At a charge of −3, it has 2 S at 2.55 to 2.84 Å, where Sb had 3 S at 2.44 to 2.55 Å (of which 2 S are now 3.65 to 4.42 Å away), and lies 1.8 Å off the site."], "on_the_method": {"known_error": "Twenty donors' levels were 0.13 eV from measured ones on average, but the eight deeper than 0.1 eV were 0.3 off and the worst 1.2."}}, "run_times": {"this_property": ["Our DFT code, r²SCAN single point (36 atoms, 12 k-points): 28 s on 4 vCPUs (AMD EPYC).", "Our DFT code, r²SCAN single point (36 atoms, 48 k-points): 23 s on 16 vCPUs (AMD EPYC).", "Our DFT code, r²SCAN single point with band energies, 6 runs (36 atoms, 12 k-points): from 13 s (bands at 10 k-points) to 52 s (bands at 60 k-points) on 16 vCPUs (AMD EPYC), summing to 2.6 min.", "Our DFT code, HSE06 single point with band energies (36 atoms, 12 k-points, bands at 2 k-points): 3.6 min on 32 vCPUs (Intel Xeon).", "Our DFT code, r²SCAN single point with band energies (36 atoms, 30 k-points, bands at 4 k-points): 25 s on 16 vCPUs (Intel Xeon).", "Our DFT code, r²SCAN DFPT Γ-point phonons, permittivity and Born charges with their ground state (36 atoms, 18 k-points): 92 min on 16 vCPUs (Intel Xeon).", "pydefect, finite-size charge corrections, 26 runs: 1 to 3 s each on 4 vCPUs (AMD EPYC), summing to 57 s.", "Its runs, timed or not, include those on the perfect crystal, and the semilocal search for the defect's structures."]}}